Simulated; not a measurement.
{"formula": "CsV2O5", "space_group": "P2_1/c", "property": "a calculation that gave no result", "of": {"calculation": "an absorption spectrum", "settings": {"gap": "HSE06", "wavelength": 589, "thickness": 500}}, "method": {"name": "an absorption spectrum, for the crystal as relaxed in r²SCAN+U (U = 1 eV on V)", "program": "dft"}, "notes": ["The remaining notes are on the crystal's structure and ground state.", "r²SCAN+U can choose the wrong magnetic order, or give one to a crystal that really has none.", "A U can give moments to a compound with one d electron that really has none, as it does the metal SrVO₃, and VO₂, whose ions really pair."], "structure": {"cell": {"a": 7.206, "b": 9.827, "c": 7.8, "beta": 90.81}, "sites": [["Cs", "4e", 0.1064, 0.1242, 0.2276], ["V", "4e", 0.3775, 0.7054, 0.5116], ["V", "4e", 0.385, 0.0234, 0.6641], ["O", "4e", 0.169, 0.6799, 0.5832], ["O", "4e", 0.1782, 0.077, 0.6192], ["O", "4e", 0.3878, 0.6294, 0.3127], ["O", "4e", 0.4316, 0.6141, 0.9793], ["O", "4e", 0.4567, 0.1327, 0.859]], "relaxed_in": "r²SCAN+U (U = 1 eV on V)", "starting_structure": "a calculated one from the Materials Project"}, "ground_state": {"method": "r²SCAN+U", "program": "dft", "energy_above_hull_meV_per_atom": 0, "magnetic_order": "antiferromagnetic"}, "notes_on_the_results": {"notes": ["It was stopped before it finished."]}, "run_times": {"this_calculation": ["HSE06 single point with band energies (64 atoms, 6 k-points, bands at 2 k-points, spin-polarised): 3.2 min on 32 vCPUs (AMD EPYC).", "r²SCAN+U single point with independent-particle optics, unfinished (64 atoms, 54 k-points, 300 empty bands, spin-polarised): 5.0 h on 32 vCPUs (AMD EPYC).", "Together these used 162 vCPU-hours."]}}